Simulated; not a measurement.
{"series": "adsorption of a growth species, as the crystal changes (reaction: GaH(g) → GaH*; face: (0001); cover: H; with one top atom in four uncovered)", "what_changes": "the crystal", "about": "These values are gathered from the members' own records, and the series may have further members that aren't given here. A pair of members is compared in the methods that have both. The methods disagree on it if two put it in opposite orders, each by more than any stated margin, and it's otherwise too close to tell if one is within that margin. Signs are counted likewise. A percentage is null where the mean size is within the margin. Agreement between methods doesn't show that they're right.", "quantities": [{"quantity": "the adsorption energy, in eV", "methods_and_checks": ["Plane-wave PAW DFT on slabs in the DFT code, with no zero-point terms. A learned potential proposed the structures, r²SCAN+rVV10 converged them, and any other method is a single point on those. This sort of step hasn't been checked against measurements. Where 17 of our saddles' energies from the gas were set against experiments, mostly for small molecules on silicon and metals, r²SCAN+rVV10 was off by 0.38 eV on average (70% of their mean size), and too low in 16. On the same structures the error was 0.30 eV (55%) in rev-vdW-DF2, 0.28 eV (51%) in RPBE. RPBE has no dispersion term, so can put a state that dispersion binds, as it does a large adsorbed molecule, far too high. The methods' agreement is therefore also counted without it."], "members": [{"member": "AlN", "r²SCAN+rVV10": -2.95, "HSE06-D3(BJ)": -2.97, "rev-vdW-DF2": -2.52, "RPBE": -2.1, "ωB97M-V": -2.61}, {"member": "GaN", "r²SCAN+rVV10": -2.51, "HSE06-D3(BJ)": -2.49, "rev-vdW-DF2": -2.08, "RPBE": -1.61, "ωB97M-V": -2.16}, {"member": "InN", "r²SCAN+rVV10": -2.64, "HSE06-D3(BJ)": -2.58, "rev-vdW-DF2": -2.17, "RPBE": -1.72}], "agreement": {"margin": 0.03, "all methods but RPBE": {"on_each_member's_sign": {"agree": 3, "disagree": 0}, "on_each_pair's_order": {"agree": 3, "disagree": 0}}, "all methods": {"on_each_member's_sign": {"agree": 3, "disagree": 0}, "on_each_pair's_order": {"agree": 3, "disagree": 0}}, "HSE06-D3(BJ) against r²SCAN+rVV10": {"on_each_member's_sign": {"agree": 3, "disagree": 0}, "on_each_pair's_order": {"agree": 3, "disagree": 0}, "mean_difference": 0.02, "mean_absolute_difference_as_percent_of_the_mean_size": 1.2, "mean_absolute_difference_in_changes_between_members_as_percent_of_their_mean_size": 18.2}, "rev-vdW-DF2 against r²SCAN+rVV10": {"on_each_member's_sign": {"agree": 3, "disagree": 0}, "on_each_pair's_order": {"agree": 3, "disagree": 0}, "mean_difference": 0.443, "mean_absolute_difference_as_percent_of_the_mean_size": 16.4, "mean_absolute_difference_in_changes_between_members_as_percent_of_their_mean_size": 9.1}, "ωB97M-V against r²SCAN+rVV10": {"on_each_member's_sign": {"agree": 2, "disagree": 0}, "on_each_pair's_order": {"agree": 1, "disagree": 0}, "mean_difference": 0.345, "mean_absolute_difference_as_percent_of_the_mean_size": 12.6, "mean_absolute_difference_in_changes_between_members_as_percent_of_their_mean_size": 2.3}, "RPBE against r²SCAN+rVV10": {"on_each_member's_sign": {"agree": 3, "disagree": 0}, "on_each_pair's_order": {"agree": 3, "disagree": 0}, "mean_difference": 0.89, "mean_absolute_difference_as_percent_of_the_mean_size": 33.0, "mean_absolute_difference_in_changes_between_members_as_percent_of_their_mean_size": 15.9}}}]}